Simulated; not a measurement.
{"formula": "CsW3Cl9", "space_group": "P-3", "property": "lattice thermal conductivity", "of": {"temperature_K": 600}, "method": {"name": "the phonons' Boltzmann equation with three-phonon, four-phonon and isotope scattering but none by spins, and wave-like tunnelling between branches, on forces from r²SCAN+U+rVV10", "program": "The DFT code, phono3py 4.13 and FourPhonon 1.3, with our own scripts for the force constants", "known_error": "In our test of r²SCAN near 300 K on 7 crystals with such strongly damped phonons, it was typically a factor of 1.4 from the measured value, and mostly too low. None of those was a metal or a magnet, or held hydrogen."}, "notes": ["The crystal is taken as perfectly ordered, and any mixing of its elements on one kind of site, as in a solid solution, would usually lower the conductivity, and greatly if their masses differ widely.", "The conductivity is a mean over directions, for the perfect lattice as it is at 0 K, whether or not that survives to this temperature.", "The force constants were fitted to the forces in 54 randomly displaced supercells, with Born charges found by perturbation theory with PBEsol+U, on the crystal as relaxed in that, with a U of 6.2 eV on W.", "The strongest bonds set the cubic forces' share, which says little of a loosely held atom.", "The carriers' medians are weighted by the heat that each mode carries, and that of the free path needn't be the product of the other two. These medians follow whichever modes still carry the heat, so more scattering can raise them.", "Branches are counted from the lowest at each wavevector.", "The phonons' mesh has 175 wavevectors, and a listed mode's share of the heat is that of all its equivalent wavevectors together. The modes nearest Γ also stand for the longer waves that the mesh misses, so their shares, and those of the lowest frequencies, depend on the mesh. The four-phonon rates are sampled at random, so the lifetime and share of a mode that is scattered mostly that way can be far off.", "Tunnelling between branches is in the conductivity, and is left out of the shares of the heat and of the medians.", "An element's sites are numbered in the order in which the structure lists them.", "The heat capacity and the diffusivity too are the vibrations' alone.", "Wavevectors q are in the reciprocal axes of the conventional cell.", "The values leave out spin–orbit coupling.", "The remaining notes are on the crystal's structure and ground state.", "The magnetic orders were compared without spin–orbit coupling, which is strong on W, and can change which is lowest.", "r²SCAN+U+rVV10 can choose the wrong magnetic order, or give one to a crystal that really has none."], "caution": "Some of these results are doubtful; see the notes after them.", "values": {"conductivity_W_per_m_K": 0.33, "conductivity_by_axis_W_per_m_K": {"a": 0.34, "b": 0.34, "c": 0.32}, "isotopically_pure_conductivity_W_per_m_K": 0.34, "conductivity_in_100_nm_grains_W_per_m_K": 0.32, "conductivity_by_axis_within_one_100_nm_grain_W_per_m_K": {"a": 0.32, "b": 0.32, "c": 0.3}, "frequency_below_which_heat_is_carried_in_100_nm_grains_cm-1": {"50%": 22, "90%": 64}, "percent_of_heat_by_the_lowest_three_branches_in_100_nm_grains": 79, "lattice_thermal_diffusivity_mm2_per_s": 0.21, "isochoric_heat_capacity_MJ_per_m3_K": 1.63, "heat_carriers": {"median_free_path_nm": 7.8, "median_speed_km_per_s": 1.4, "median_lifetime_ps": 5.5, "percent_of_heat_capacity_that_carries_half_the_heat": 0.85}, "frequency_below_which_heat_is_carried_cm-1": {"50%": 21, "90%": 60}, "percent_of_heat_by_frequency_cm-1": {"0 to 10": 5, "10 to 20": 36, "20 to 30": 34, "30 to 40": 8, "40 to 50": 4, "50 to 60": 2, "60 to 70": 1, "70 to 80": 1, "80 to 90": 3, "90 to 100": 2, "over 100": 4}, "percent_of_heat_by_branch": {"1": 32, "2": 31, "3": 18, "4": 3, "5": 2, "6": 2, "7 to 78": 13}, "modes_that_carry_the_most_heat": [{"branch": 2, "at": "q = (1/5, 0, 1/7)", "equivalent_wavevectors": 6, "frequency_cm-1": 15, "speed_km_per_s": 1.7, "lifetime_ps": 10.0, "percent_of_heat": 4.6}, {"branch": 2, "at": "q = (0, 1/5, 1/7)", "equivalent_wavevectors": 6, "frequency_cm-1": 14, "speed_km_per_s": 1.6, "lifetime_ps": 9.2, "percent_of_heat": 4.1}, {"branch": 2, "at": "q = (1/5, 0, 0)", "equivalent_wavevectors": 6, "frequency_cm-1": 13, "speed_km_per_s": 1.5, "lifetime_ps": 8.2, "percent_of_heat": 3.9}, {"branch": 3, "at": "q = (0, 0, 1/7)", "equivalent_wavevectors": 2, "frequency_cm-1": 14, "speed_km_per_s": 2.5, "lifetime_ps": 13, "percent_of_heat": 3.6}, {"branch": 1, "at": "q = (0, 1/5, 1/7)", "equivalent_wavevectors": 6, "frequency_cm-1": 13, "speed_km_per_s": 1.7, "lifetime_ps": 7.2, "percent_of_heat": 3.5}, {"branch": 1, "at": "q = (1/5, 0, 0)", "equivalent_wavevectors": 6, "frequency_cm-1": 9, "speed_km_per_s": 1.3, "lifetime_ps": 9.4, "percent_of_heat": 3.4}, {"branch": 1, "at": "q = (1/5, 0, 1/7)", "equivalent_wavevectors": 6, "frequency_cm-1": 11, "speed_km_per_s": 1.6, "lifetime_ps": 7.6, "percent_of_heat": 3.1}, {"branch": 3, "at": "q = (0, 1/5, 1/7)", "equivalent_wavevectors": 6, "frequency_cm-1": 23, "speed_km_per_s": 2.1, "lifetime_ps": 4.0, "percent_of_heat": 2.9}], "heat_capacity_weighted_anharmonic_linewidth_percent_of_frequency": 4.3, "that_linewidth_without_four_phonon_scattering_percent": 2.6, "cubic_forces_at_classical_thermal_displacements_percent_of_harmonic": 25, "four_phonon_percent_of_heat_carrying_phonons_scattering": 29, "tunnelling_percent_of_conductivity": 36}, "structure": {"cell": {"a": 9.34, "c": 8.594}, "sites": [["Cs", "2d", "1/3", "2/3", 0.1214], ["W", "6g", 0.0375, 0.2086, 0.6468], ["Cl", "6g", 0.0407, 0.2287, 0.1749], ["Cl", "6g", 0.0767, 0.4359, 0.8091], ["Cl", "6g", 0.1472, 0.7283, 0.4999]], "relaxed_in": "r²SCAN+U+rVV10 (U = 3 eV on W)", "starting_structure": "a calculated one from the Materials Project"}, "ground_state": {"method": "r²SCAN+U+rVV10", "program": "dft", "energy_above_hull_meV_per_atom": 134, "magnetic_order": "ferrimagnetic"}, "notes_on_the_results": {"notes": ["The forces are those of the ferrimagnetic state that was calculated, at 0 K. Its spins or orbitals then have less symmetry than the crystal, so the fit averages the force constants over their domains, and misses the harmonic forces by 6.6%. Heat that the spins carry is left out, and so is their scattering of phonons. That scattering would lower the lattice's part, above all where the spins are disordered. In our test at 300 K, MnF₂, MnO and MnTe, and NiO and Fe₂O₃ with a U, came out at 0.7 to 1.4 times their measured conductivities, but Cr₂O₃ at 3.4 times.", "The conductivity would be 36% higher without four-phonon scattering, and unchanged in the relaxation-time approximation.", "Our own correction for the longest sound waves, which phono3py's mesh samples poorly, gives 10% of the conductivity.", "The grains' walls are taken to scatter every phonon. The conductivity in grains includes 0.12 W/(m K) of tunnelling, which was calculated again with the walls' scattering added to the modes' widths. The values by axis within one grain include tunnelling.", "Tunnelling isn't calculated again for the mean values without four-phonon scattering and with one isotope of each element, but is held at 0.12 W/(m K).", "By the fitted force constants, the lowest optical mode at Γ is 34 cm⁻¹, with 56% of its kinetic energy on Cs, 26% on Cl (12% on Cl3 and 11% on Cl2) and 17% on W; and the lowest mode of the waves that double the cell, at M, is 20 cm⁻¹, with 57% of its kinetic energy on W, 32% on Cl (11% on Cl1 and 11% on Cl3) and 11% on Cs. Under 40 cm⁻¹ the fit can be off by tens of cm⁻¹, and can hide a weak instability. A mode can be low because its atoms are heavy, so these shares needn't show which atom is held most loosely.", "At 600 K its phonons are strongly damped. Heat then also shifts their frequencies, which is left out, and can change the value by a third or more.", "A separate calculation of its harmonic spectrum, by frozen waves, found no imaginary mode at its own wavevectors.", "The remaining notes are on the crystal's structure and ground state.", "The lowest calculated mixture of competing phases rests on the fitted energy of W, with which that metal's compounds are usually off by 0.1 eV for each of its atoms, and seldom by over 0.3. Alloys and other metal-rich compounds of W are left out in r²SCAN+U+rVV10, and one of them might lower the mixture.", "Its opposed W moments are equal, as in an antiferromagnet, and it counts as ferrimagnetic only because the cell that was calculated lacks the symmetry that relates their sites in the structure that is given.", "In its magnetic order, a distortion shifts atoms by up to 0.08 Å, which is averaged out in the structure that is given.", "The gap in r²SCAN+U+rVV10 may be too narrow, but a U on Mo or W can also open a gap in a crystal that is really a metal.", "A U works against bonds between atoms of Mo or W, and favours moments in their place: in our tests with r²SCAN, it removed the pairs of MoO₂'s measured structure, and took the real La₂Mo₂O₇ from 9 to 67 meV per atom above the hull. Here such atoms have moments and lie near enough to bond, so those moments, the structure and any gap may be false, and the crystal may seem more stable than it is."]}, "run_times": {"this_property": ["Drawing of randomly displaced supercells: 2 s on 4 vCPUs (AMD EPYC).", "r²SCAN+U+rVV10 single point, 58 runs (spin-polarised): from 22 s (130 atoms, 1 k-point) to 1.8 min (130 atoms, 4 k-points) on 16 vCPUs (AMD EPYC), summing to 44 min.", "PBEsol+U single point, 2 runs (26 atoms, spin-polarised): 26 s (3×3×3 k-mesh) and 70 s (64 k-points) on 16 vCPUs (AMD EPYC).", "PBEsol+U relaxation (26 atoms, 3×3×3 k-mesh, spin-polarised, 7 steps): 44 s on 16 vCPUs (AMD EPYC).", "PBEsol+U single point with band energies, 2 runs (26 atoms, 64 k-points, spin-polarised): 2.4 min (bands at 107 k-points) and 2.5 min (bands at 76 k-points) on 16 vCPUs (AMD EPYC).", "PBEsol+U DFPT permittivity and Born charges with their ground state (26 atoms, 3×3×3 k-mesh, further k-points of its own for the field's response, spin-polarised): 4.2 min on 16 vCPUs (AMD EPYC).", "phono3py and FourPhonon, phonon Boltzmann transport with three-phonon scattering and randomly sampled four-phonon processes, after a fit of force constants to given forces (26 atoms, 175 three-phonon q-points): 4.0 min on 16 vCPUs (AMD EPYC).", "Together these used 16 vCPU-hours."]}}